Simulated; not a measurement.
{"formula": "YInTeO6", "space_group": "P-31c", "property": "large polarons", "method": {"name": "r²SCAN, by Fröhlich's model and Feynman's solution of it, from the band masses, the Born charges and the vibrations at Γ", "program": "dft", "known_error": "In our tests on six simple semiconductors and halides, the electrons' coupling lay within 20% of the value that follows from measurements in five (listed by Devreese, arXiv:cond-mat/0004497) and was half of it in CuCl (whose measured phonon we took from memory), and holes, edges of d or f bands and compounds of Pb, Bi or Po weren't tested."}, "notes": ["Spin–orbit coupling is left out. Where an edge is made of the levels of In or Te, other than s levels, it can change that carrier's mass severalfold, and the other values change with the mass.", "Masses are in electron masses, at the polar phonons' energy from each band edge, and α is the Fröhlich coupling. The model leaves out short-range forces, which can trap a carrier whatever its α.", "Here k is in the reciprocal vectors of the cell that is given.", "The remaining notes are on the crystal's structure and ground state.", "The gap in r²SCAN is typically 20 to 30% too narrow, by our tests."], "values": {"electron_frohlich_coupling": 1.83, "electron_polaron_binding_meV": 121, "electron_polaron_mass_m_e": 0.61, "hole_frohlich_coupling": null, "hole_polaron_binding_meV": null, "hole_polaron_mass_m_e": null, "mean_longitudinal_polar_phonon_meV": 65}, "structure": {"cell": {"a": 5.349, "c": 9.566}, "sites": [["Y", "2b", 0, 0, 0], ["In", "2c", "1/3", "2/3", 0.25], ["Te", "2d", "2/3", "1/3", 0.25], ["O", "12i", 0.0329, 0.3704, 0.6363]], "relaxed_in": "r²SCAN", "starting_structure": "a calculated one from the Alexandria database"}, "ground_state": {"method": "r²SCAN", "program": "dft", "energy_above_hull_meV_per_atom": 34, "magnetic_order": "none"}, "notes_on_the_results": {"notes": ["ε∞ is 3.69 and ε₀ is 12.2, and 1/ε∞ − 1/ε₀, as a mean over directions, is 0.189. The longitudinal polar modes that screen most lie between 25 and 90 meV. One mean stands for them only roughly.", "Electrons, at Γ: the conductivity mass is 0.43, and α uses ⟨√m⟩² = 0.42. Summed over the polar modes, α is 1.83, and with a mean phonon of 64 meV the length √(ħ/2mω) is 11.9 Å. The polaron is bound by 121 meV, and its mass is 0.61.", "Holes, at a point near k = (0.35, 0.31, 0.42): the conductivity mass is 8.2, and α uses ⟨√m⟩² = 6.7. Summed over the polar modes, α is 7.18, and with a mean phonon of 65 meV the length √(ħ/2mω) is 3.0 Å. The polaron is bound by 547 meV, and its mass is 190. With the band's anisotropy, the coupling adds to the polaron's mass, to first order, as α = 8.81 would in a round band. By direction and band, the masses run from about 2.2 to 14 or more, so one mass stands for them only roughly. The polaron's binding and mass are unsure, since so strongly coupled a carrier may well trap itself and hop, which a large polaron's model doesn't describe. Many carriers would lie further from the edge than the band was followed, so the conductivity mass and the polaron's mass are rough. None of these numbers for the holes counts as a value, since in r²SCAN another valley at Γ, or a flat stretch of the band, lies within 0.05 eV of their edge, and the model leaves that out.", "Each band within 0.12 eV of an edge is calculated out to 0.4 Å⁻¹ from it, and interpolated smoothly between the calculated directions. The conductivity mass is from the carriers' mean squared speed in those bands, by Boltzmann's weights. Their kT is set to two fifths of the phonons' energy, so that a parabolic band's current would be carried at that energy.", "For the coupling and the range of masses, a band is taken as a parabola in each direction, which understates α and the polaron's mass where it flattens further out. Where it doesn't reach the phonons' energy, the parabola is fitted where it comes nearest to that, and is rough. In the coupling, a split-off band counts by its Boltzmann factor at 300 K, or is left out if it's over 0.04 eV away and flat in some direction. A polaron's mass is the conductivity mass times the factor that Feynman's whole solution gives for the ellipsoid that best fits its band."]}, "run_times": {"this_property": ["r²SCAN DFPT Γ-point phonons, permittivity and Born charges with their ground state (18 atoms, 48 k-points, further k-points of its own for the field's response): 28 s on 16 vCPUs (AMD EPYC).", "r²SCAN single point with band energies, 2 runs (18 atoms, 48 k-points): 8 s (bands at 56 k-points) and 18 s (bands at 197 k-points) on 16 vCPUs (AMD EPYC).", "r²SCAN single point with band energies, 3 runs (18 atoms, 48 k-points): from 7 s to 8 s (both of those: bands at 3 k-points) on 4 vCPUs, summing to 23 s.", "Together these used 16 vCPU-minutes."]}}